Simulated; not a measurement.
{"formula": "Rb2LiPS4", "space_group": "P-1", "property": "relaxed structure and formation energy", "method": {"name": "r²SCAN+rVV10", "program": "dft"}, "notes": ["A learned potential took the relaxation's first steps, and DFT finished it. No distortion of lower symmetry was looked for, except any that an order of spins or orbitals brings, so the crystal may be unstable against one.", "The hull is built from a list of measured and predicted phases of these elements, in the same method. Most of those were relaxed by a learned potential and then loosely by DFT, which in a few left the potential's cell as it was.", "A label such as Rb1 counts that element's sites, in the structure's order.", "The formation energy is relative to bcc Rb, bcc Li, black P (measured enthalpies usually start from red P or else from white P, which lies higher) and orthorhombic S₈.", "The gap in r²SCAN+rVV10 is typically 20 to 30% too narrow, by our tests."], "values": {"formation_energy_eV_per_atom": -1.176, "energy_above_hull_meV_per_atom": 14, "cohesive_energy_eV_per_atom": 3.57, "band_gap_eV": 3.3, "gap_is_direct": false, "least_direct_gap_eV": 3.32, "density_g_per_cm3": 2.74, "volume_Å3_per_atom": 25.57, "magnetic_order": "none", "dimensions_of_bonding": 3, "is_polar": false, "nearest_neighbours_Å": {"P–S": 2.03, "Li–S": 2.4, "Rb–S": 3.23}, "neighbours": {"Rb1": "8 S (7 at 3.23 to 3.46 and 1 at 4.10 Å), 3 Rb (1 at 3.96, 1 at 4.01 and 1 at 4.04 Å) and 1 Li at 4.02 Å [2 more S at 4.85 to 4.88 Å]", "Rb2": "9 S at 3.36 to 3.88 Å and 1 Li at 3.61 Å [1 more S at 4.43 Å]", "Li": "4 S at 2.40 to 2.48 Å [LiS₄, with angles of 87 to 127°]", "P": "4 S at 2.03 to 2.07 Å", "S1 and S4": "1 P at 2.05 to 2.06 Å, 1 Li at 2.40 to 2.41 Å and 4 Rb at 3.23 to 3.77 Å", "S2": "1 P at 2.03 Å and 6 Rb at 3.40 to 4.10 Å", "S3": "1 P at 2.07 Å, 2 Li at 2.45 and 2.48 Å and 3 Rb (1 at 3.32, 1 at 3.36 and 1 at 3.58 Å)"}, "shortest_distances_of_other_pairs_Å": {"Li–Li": 3.13, "Rb–P": 3.93}, "lowest_mixture_of_other_formulas": [{"formula": "Rb3PS4", "space_group": "Pnma", "share_of_atoms": 0.667, "formation_energy_eV_per_atom": -1.205, "structure_is_from": "the Materials Project"}, {"formula": "Li3PS4", "space_group": "Pmn2_1", "share_of_atoms": 0.333, "formation_energy_eV_per_atom": -1.076, "structure_is_from": "OQMD"}], "energy_above_that_mixture_meV_per_atom": -14}, "structure": {"cell": {"a": 6.482, "b": 6.881, "c": 10.441, "alpha": 72.65, "beta": 74.22, "gamma": 69.58}, "sites": [["Rb", "2i", 0.2261, 0.2651, 0.0945], ["Rb", "2i", 0.2684, 0.0037, 0.6987], ["Li", "2i", 0.1547, 0.5691, 0.5586], ["P", "2i", 0.3596, 0.6418, 0.2666], ["S", "2i", 0.2369, 0.8649, 0.3831], ["S", "2i", 0.2454, 0.7652, 0.0874], ["S", "2i", 0.2552, 0.377, 0.3762], ["S", "2i", 0.2956, 0.4516, 0.7678]], "relaxed_in": "r²SCAN+rVV10", "before_relaxation": {"source": "a guess, made by putting other elements into another crystal's structure, and relaxing or resizing it with learned potentials", "space_group": "P-1", "cell": {"a": 6.582, "b": 6.966, "c": 10.708, "alpha": 72.03, "beta": 73.14, "gamma": 69.3}, "sites": [["Rb", "2i", 0.2383, 0.2701, 0.0963], ["Rb", "2i", 0.259, 0.0083, 0.6933], ["Li", "2i", 0.1521, 0.5683, 0.5596], ["P", "2i", 0.3669, 0.641, 0.2704], ["S", "2i", 0.2453, 0.8604, 0.3852], ["S", "2i", 0.2528, 0.7664, 0.0963], ["S", "2i", 0.2593, 0.3792, 0.3776], ["S", "2i", 0.2911, 0.4514, 0.7666]]}}, "notes_on_the_results": {"notes": ["Through its 4 S, Li shares edges with 1 Li and 1 P, and corners with 2 P. Through its 4 S, P shares an edge with 1 Li, and corners with 2 Li. That count leaves out Rb.", "The crystal lies 14 meV per atom above another structure of this formula, one from our own calculations in space group C2/c. That structure has a formation energy of −1.190 eV per atom and 26.8 Å³ per atom, and is listed with 16 atoms in its primitive cell. On its own mesh of k-points, that structure's gap is 3.2 eV in r²SCAN+rVV10.", "No moments survive from a start with parallel spins.", "The band gap is indirect, from a point near k = (0.06, −0.03, 0.18) to a point near k = (0.33, 0, 0). The least direct gap lies at Γ. Here k is in the reciprocal axes of the conventional cell."], "on_the_method": {"known_error": "On compounds with a large volume per atom in our tests, it missed measured formation enthalpies by 0.06 eV per atom and volumes by 1.7% on average. Its competing phases and elements may have used any of our builds. Put on one zero, their energies agreed within 0.13 meV per atom in nine of ten, but about one magnetic run in fifty ended in another state."}}, "run_times": {"relaxation_and_ground_state": ["The learned potential PET-MAD, first guess at the structure, which DFT may not use (16 atoms): 18 s on 4 vCPUs (AMD EPYC).", "r²SCAN+rVV10 single point, 2 runs (16 atoms): 9 s (108 k-points) and 11 s (24 k-points, spin-polarised) on 16 vCPUs (AMD EPYC).", "r²SCAN+rVV10 relaxation (16 atoms, 24 k-points, 7 steps): 14 s on 16 vCPUs (Intel Xeon).", "r²SCAN+rVV10 single point with band energies, 2 runs (16 atoms, 24 k-points): 6 s (bands at 31 k-points) and 17 s (bands at 107 k-points) on 16 vCPUs.", "Together these used 16 vCPU-minutes."]}}